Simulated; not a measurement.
{"formula": "NiPd6Ga", "space_group": "Cmmm", "property": "magnetic ground state among collinear orders", "method": {"name": "r²SCAN", "program": "dft", "known_error": "On metals of V to Ni other than oxides and halides in our tests, it told rightly whether a magnet has a net moment or is an antiferromagnet in 82 of 96, made strong magnets' net moments 14% too large on average, and gave moments to 13 of 22 that have no magnetic order. Its competing phases and elements may have used any of our builds. Put on one zero, their energies agreed within 0.13 meV per atom in nine of ten, but about one magnetic run in fifty ended in another state."}, "notes": ["The moments are spins alone, and a site's is that within a sphere whose radius is about 0.4 of its atom's shortest bond.", "A label such as Pd1 counts that element's sites, in the structure's order.", "Plain r²SCAN's moments in the antiferromagnetic metals that we tested were about right where the measured ones are large, but 1 to 2 μB too high where those are about 2 μB or less. Plain r²SCAN also gives moments, small or large, to many metals that have no magnetic order."], "caution": "Some of these results are doubtful; see the notes after them.", "values": {"magnetic_order": "antiferromagnetic", "kind_of_order_is_decided_in_this_method": true, "net_moment_μB_per_formula_unit": 0.0, "site_moments_μB": {"Ni": [1.22, -1.22], "Pd1": [0.07, -0.07, 0.0], "Pd3": [0.14, -0.14]}, "list_of_orders": [{"order": "the ground state's order (spins opposed in none of the Ni–Ni pairs at 4.03 Å and half at 5.37 Å)", "energy_meV_per_magnetic_atom": -14.0}, {"order": "spins opposed in none of the Ni–Ni pairs at 4.03 Å and all at 5.37 Å", "energy_meV_per_magnetic_atom": -11.8}, {"order": "spins opposed in all of the Ni–Ni pairs at 4.03 Å and none at 5.37 Å", "energy_meV_per_magnetic_atom": -5.9}, {"order": "parallel spins", "energy_meV_per_magnetic_atom": 0}]}, "structure": {"cell": {"a": 7.383, "b": 7.796, "c": 4.024}, "sites": [["Ni", "2a", 0, 0, 0], ["Pd", "4e", 0.25, 0.25, 0], ["Pd", "4h", 0.2966, 0, 0.5], ["Pd", "4j", 0, 0.2044, 0.5], ["Ga", "2b", 0.5, 0, 0]], "relaxed_in": "r²SCAN", "starting_structure": "a calculated one from the Alexandria database"}, "ground_state": {"method": "r²SCAN", "program": "dft", "energy_above_hull_meV_per_atom": 44}, "notes_on_the_results": {"notes": ["By their coarse meshes of k-points, the list's energies can be several meV off.", "Spins are parallel out to 4.02 Å, and opposed in half of the Ni–Ni pairs at 5.37 Å and in half at 6.71 Å. The spins form alternating (110) layers, 5.4 Å apart.", "This is the lowest state found from seven collinear starts. The list's distances and energies, per Ni, are from rougher runs with fewer k-points, on the structure relaxed from parallel spins. With the two compared states relaxed and with the full k-points, this state lies 14.5 meV per Ni below parallel spins. The list leaves out further states, from +0.2 up."]}}